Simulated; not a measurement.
{"formula": "Bi2CuSbO6", "space_group": "P2_1/c", "property": "point defect", "of": {"defect": "Sb on Bi's site"}, "method": {"name": "HSE06 supercell at one k-point, with the atoms held where r²SCAN left them after a search in PBEsol, and corrected for its size", "program": "VASP 6.6.1, with our DFT code for the band gap and the permittivities, and pydefect 0.10.1 for the correction", "known_error": "This sort of defect wasn't checked systematically, but donors' levels deeper than 0.1 eV were 0.3 eV from measured ones on average, and anion vacancies' 0.5 eV; it binds localised holes less deeply than our study in r²SCAN, by up to 2 eV in the widest gaps."}, "notes": ["Charges from +2 to −2 were calculated, in a supercell of 80 atoms whose images lie 11.1 Å apart. There, at one mean-value k-point, away from Γ, VASP relaxed 17 defect structures with PBEsol, and then, with r²SCAN, the best at each charge that the defect held. A relaxation stops, often at its first step in the second functional, once it is predicted to gain under 4 meV more in the first or 8 meV in the second, and that gain is counted. One that runs out of steps may have up to 50 meV left. The size correction (after Kumagai and Oba) uses a static permittivity of 26 to 196 by axis.", "An electron that might trap itself beside it wasn't sought. Only the nearest neighbours are listed, so longer bonds may be left out.", "In such a compound of Bi, HSE06's gap may be too wide as well as too narrow, and the levels' depths err with it.", "The remaining notes are on the crystal's structure and ground state.", "r²SCAN binds monovalent Cu in oxides too weakly against divalent Cu and the metal, by about 0.1 eV for each Cu atom in our test against measurement. So it makes Cu₂O unstable against CuO and Cu, though the real one is stable.", "r²SCAN puts Cu's and Ag's filled d levels too high, so such a compound's gap is typically 0.8 to 1.5 eV too narrow, and can close.", "With spin–orbit coupling a gap in r²SCAN is usually too narrow, so it needn't be nearer the real one than the gap without."], "caution": "Some of these results are doubtful; see the notes after them.", "values": {"host_band_gap_eV": 2.88, "stable_charges": [1, 0, -2], "transition_levels": [{"charges": "+1/0", "above_valence_band_eV": 0.69, "below_conduction_band_eV": 2.18}, {"charges": "0/-2", "above_valence_band_eV": 2.06, "below_conduction_band_eV": 0.81}]}, "structure": {"cell": {"a": 5.828, "b": 6.482, "c": 9.003, "beta": 126.53}, "sites": [["Bi", "4e", 0.257, 0.0576, 0.756], ["Cu", "2a", 0, 0, 0], ["Sb", "2d", 0.5, 0, 0.5], ["O", "4e", 0.1549, 0.1194, 0.4582], ["O", "4e", 0.3316, 0.7179, 0.4405], ["O", "4e", 0.362, 0.0478, 0.2347]], "relaxed_in": "r²SCAN", "starting_structure": "a calculated one from the Alexandria database"}, "ground_state": {"method": "r²SCAN", "program": "our DFT code", "energy_above_hull_meV_per_atom": 99, "magnetic_order": "none"}, "notes_on_the_results": {"notes": ["VASP then ran HSE06 on four of the defect's structures and on the perfect cell, with the atoms held. Those are the states that were stable in r²SCAN or might become so, and the hybrid hasn't tested any other charge. The valence-band top is the perfect cell's highest level, moved by r²SCAN's step from its k-point to the true top, and the gap of 2.9 eV is HSE06's by our DFT code. These values leave out spin–orbit coupling, which narrows the ground state's gap by 0.37 eV.", "As the Fermi level rises through the gap, the defect's charge goes from +1 to 0, then −2. (+1/0) lies 0.69 eV above the valence-band top and 2.18 eV below the conduction-band bottom. (0/−2) lies 2.06 eV above the valence-band top and 0.81 eV below the conduction-band bottom. It takes more than one electron at once (negative U), and there the charge −1 lies 0.79 eV higher.", "Counting from the valence-band top, the study from r²SCAN's energies, in the same gap, has (+1/0) at 0.75 eV; (0/−2) at 2.08 eV. That study's energy at a charge of +1 isn't plain r²SCAN's, whose self-interaction tends to spread a carrier. The trapped hole's energy is taken from its orbital, as calculated in the same structure without that carrier.", "At a charge of 0, it has 5 O at 2.04 to 2.83 Å, where Bi had 6 O at 2.28 to 2.66 Å (of which 1 O is now 2.84 Å away), and lies 0.3 Å off the site. At a charge of +1, with one unpaired electron and 76% of the atoms' spin on one Cu, it has 5 O at 2.01 to 2.81 Å, where Bi had 6 O at 2.28 to 2.66 Å (of which 1 O is now 2.99 Å away), and lies 0.3 Å off the site. At a charge of −2, it has 3 O at 1.98 to 2.10 Å, where Bi had 6 O at 2.28 to 2.66 Å (of which 3 O are now 2.55 to 3.17 Å away), and lies 0.6 Å off the site, and one O atom has moved 1.0 Å off its site.", "At a charge of +1, HSE06 leaves a force of 1.1 eV/Å, net of any in the perfect cell, on an atom, so that state might gain up to some tenths of an eV by relaxing. With self-interaction taken out, the study in r²SCAN traps a hole 0.75 eV from the valence-band top, at a charge of +1. Methods can differ by half an eV or more on such a carrier, even on one structure."]}, "run_times": {"this_property": ["Our DFT code, r²SCAN single point (20 atoms, 36 k-points): 15 s on 4 vCPUs (AMD EPYC).", "Our DFT code, HSE06 single point with band energies (20 atoms, 36 k-points, bands at 4 k-points): 81 s on 16 vCPUs (AMD EPYC).", "Our DFT code, r²SCAN single point with band energies (20 atoms, 80 k-points, bands at 4 k-points): 35 s on 4 vCPUs (Intel Xeon).", "Our DFT code, r²SCAN DFPT Γ-point phonons, permittivity and Born charges with their ground state (20 atoms, 54 k-points, further k-points of its own for the field's response): 2.1 min on 16 vCPUs (Intel Xeon).", "Our DFT code, r²SCAN DFPT Γ-point phonons with their ground state (20 atoms, 224 k-points): 2.3 min on 16 vCPUs (AMD EPYC).", "pydefect, finite-size charge corrections, 24 runs: 2 to 4 s each on 4 vCPUs, summing to 68 s.", "Its runs, timed or not, include those on the perfect crystal, and the semilocal search for the defect's structures."]}}